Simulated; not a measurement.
{"formula": "Cs8HBr4Cl3", "space_group": "R-3m", "property": "orbital make-up of the electronic states", "method": {"name": "r²SCAN+rVV10, with Löwdin's projections of the states", "program": "our DFT code", "known_error": "In our tests on 61 crystals, our DFT code and VASP agreed within 0.05 eV on a centre and 1 point on a share nine times in ten, but another choice of orbitals often changes a share by 10 to 60% of itself, and typically moves a centre by 0.1 eV, or by 0.3 for an early metal's d and 0.7 for a metal's p."}, "notes": ["Our DFT code projects the states on free atoms' orbitals, made orthogonal by Löwdin's method, and our own script averages over energy, so counts and shares are approximate.", "A shell's centre is the mean energy of the middle 80% of its filled states, over all its element's atoms, and its marks are the means around their 10% and 90% points. Its count includes its share of the bonds, so a formally empty shell has one too.", "Energies are from the valence-band top, and states are counted down to −12 eV, or −17 for Cs 5p, Br 4p and Cl 3p. A shell may have gaps between its marks, so its centre is a mean and needn't be a level. Weight in a distant band can pull a mark far out, and the centre too.", "The shares of the highest filled and the lowest empty state are means over any states that are degenerate with them. Those within 0.3 eV can differ, since a flatter band nearby can outweigh that state.", "The empty d shell of Cs isn't projected on, so the other atoms' shares take in part of that weight.", "These states are calculated without spin–orbit coupling, which would split Br 4p and Cs 5p.", "The remaining notes are on the crystal's structure and ground state.", "The gap in r²SCAN+rVV10 is typically 20 to 30% too narrow, by our tests."], "caution": "Some of these results are doubtful; see the notes after them.", "structure": {"cell": {"a": 9.925, "c": 24.341}, "sites": [["Cs", "6c", 0, 0, 0.2543], ["Cs", "18h", 0.1626, 0.8374, 0.0772], ["H", "3a", 0, 0, 0], ["Br", "3b", 0, 0, 0.5], ["Br", "9d", 0.5, 0, 0.5], ["Cl", "9e", 0.5, 0, 0]], "relaxed_in": "r²SCAN+rVV10", "starting_structure": "a calculated one from the Alexandria database"}, "values": {"filled_shells": {"Cs 5p": {"electrons_per_atom": 6.0, "centre_eV": -8.01, "lower_mark_eV": -8.2, "upper_mark_eV": -7.9}, "H 1s": {"electrons_per_atom": 1.6, "centre_eV": -0.03, "lower_mark_eV": -0.1, "upper_mark_eV": 0.0}, "Br 4p": {"electrons_per_atom": 5.8, "centre_eV": -2.01, "lower_mark_eV": -2.4, "upper_mark_eV": -1.9}, "Cl 3p": {"electrons_per_atom": 5.8, "centre_eV": -2.53, "lower_mark_eV": -2.7, "upper_mark_eV": -2.2}}, "shares_within_0.3_eV_of_the_valence_band_top_percent": {"H 1s": 79, "Br 4p": 2, "the rest": 19}, "shares_within_0.3_eV_of_the_conduction_band_bottom_percent": {"H 1s": 3, "the rest": 96}, "shares_of_the_highest_filled_state_percent": {"H 1s": 79, "Br 4p": 4, "the rest": 18}, "shares_of_the_lowest_empty_state_percent": {"H 1s": 8, "the rest": 92}}, "ground_state": {"method": "r²SCAN+rVV10", "program": "our DFT code", "energy_above_hull_meV_per_atom": 45, "magnetic_order": "none"}, "notes_on_the_results": {"notes": ["The highest energy at which Cs 5p holds most of the states is −7.86 eV, and the next band begins 5.05 eV above that.", "The rest of the states lies in shells that aren't named, such as most elements' outer s, or in no orbital, as between the atoms. At the conduction-band bottom it is so large that the named shells are a poor description. Most metals' empty p shells aren't projected on, so their neighbours' counts and shares take in part of that weight."]}, "run_times": {"this_property": ["Our DFT code, r²SCAN+rVV10 single point with density of states (16 atoms, 3×3×3 k-mesh, 7×7×7 k-mesh for the density of states): 17 s on 16 vCPUs (AMD EPYC)."]}}